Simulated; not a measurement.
{"formula": "Ti2Rh2SbAs", "space_group": "Pm", "property": "effective masses", "method": {"name": "r²SCAN without spin–orbit coupling or phonons, as the bare bands' conductivity masses, averaged over each edge's carriers at 300 K", "program": "The DFT code and BoltzTraP2 26.3.1", "known_error": "We have no test on the edges of a gap that may lie between d levels, whose masses depend strongly on the functional."}, "notes": ["A carrier's mass is the harmonic mean over directions.", "The distance to the next band is the least at one k-point, among the states within 0.1 eV of the edge.", "Spin–orbit coupling on its heavy atoms can change the masses markedly.", "Coordinates of k are in the reciprocal axes of the conventional cell."], "caution": "The crystal's structure or ground state is in some doubt; see the notes after the results.", "values": {"electron_mass_mₑ": 0.74, "electron_masses_by_direction_mₑ": {"at 4° from [101]": 0.67, "at 4° from [10−1]": 0.77, "along b": 0.78}, "electron_density_of_states_mass_mₑ": 1.1, "effective_density_of_conduction_states_at_300_K_per_cm3": 2.8e+19, "conduction_bottom_at": "zone-boundary point k = (0, 0.5, 0)", "distance_to_the_next_conduction_band_eV": 0.02, "hole_mass_mₑ": 0.89, "hole_masses_by_direction_mₑ": {"along b": 0.78, "at 10° from the normal to the bc plane": 0.88, "at 10° from c": 1.1}, "hole_density_of_states_mass_mₑ": 2.4, "effective_density_of_valence_states_at_300_K_per_cm3": 9.2e+19, "valence_top_at": "Γ", "distance_to_the_next_valence_band_eV": 0.0}, "structure": {"cell": {"a": 10.365, "b": 4.228, "c": 10.377, "beta": 109.5}, "sites": [["Ti", "1a", 0, 0, 0], ["Ti", "1a", 0.242, 0, 0.7521], ["Ti", "1a", 0.4932, 0, 0.4865], ["Ti", "1a", 0.7484, 0, 0.2462], ["Ti", "1b", 0.1203, 0.5, 0.363], ["Ti", "1b", 0.3678, 0.5, 0.1224], ["Ti", "1b", 0.6268, 0.5, 0.8768], ["Ti", "1b", 0.8684, 0.5, 0.6208], ["Rh", "1a", 0.2417, 0, 0.9986], ["Rh", "1a", 0.4967, 0, 0.7472], ["Rh", "1a", 0.7386, 0, 0.4892], ["Rh", "1a", 0.9984, 0, 0.2416], ["Rh", "1b", 0.1186, 0.5, 0.6287], ["Rh", "1b", 0.3684, 0.5, 0.3623], ["Rh", "1b", 0.6286, 0.5, 0.1279], ["Rh", "1b", 0.8779, 0.5, 0.8781], ["Sb", "1a", 0.4963, 0, 0.9988], ["Sb", "1a", 0.7474, 0, 0.7461], ["Sb", "1a", 0.9955, 0, 0.4949], ["Sb", "1b", 0.3691, 0.5, 0.6189], ["As", "1a", 0.2455, 0, 0.2447], ["As", "1b", 0.1212, 0.5, 0.8745], ["As", "1b", 0.6196, 0.5, 0.3692], ["As", "1b", 0.8733, 0.5, 0.1222]], "relaxed_in": "r²SCAN", "starting_structure": "a calculated one from the Open Quantum Materials Database"}, "ground_state": {"method": "r²SCAN", "program": "dft", "energy_above_hull_meV_per_atom": 18, "magnetic_order": "none"}, "notes_on_the_results": {"notes": ["The remaining notes are on the crystal's structure and ground state.", "Without spin–orbit coupling, a narrow gap in r²SCAN of a compound of Sb, Te, Hg or Tl can be too wide as well as too narrow."]}, "run_times": {"this_property": ["r²SCAN single point with band energies, 6 runs (24 atoms, 60 k-points): from 20 s (bands at 42 k-points) to 2.8 min (bands at 320 k-points) on 16 vCPUs (AMD EPYC), summing to 12 min.", "BoltzTraP2, band interpolation and Boltzmann transport (24 atoms, 17 bands, 799 irreducible k-points): 26 s on 4 vCPUs (AMD EPYC).", "Together these used 3.1 vCPU-hours."]}}